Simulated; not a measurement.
{"formula": "Fe8Co2Rh", "space_group": "C2/m", "property": "orbital make-up of the electronic states", "method": {"name": "r²SCAN, with Löwdin's projections of the states", "program": "our DFT code", "known_error": "In our tests on 61 crystals, our DFT code and VASP agreed within 0.05 eV on a centre and 1 point on a share nine times in ten, but another choice of orbitals often changes a share by 10 to 60% of itself, and typically moves a centre by 0.1 eV, or by 0.3 for an early metal's d and 0.7 for a metal's p."}, "notes": ["Our DFT code projects the states on free atoms' orbitals, made orthogonal by Löwdin's method, and our own script averages over energy, so counts and shares are approximate.", "A shell's centre is the mean energy of the middle 80% of its filled states, over all its element's atoms, and its marks are the means around their 10% and 90% points. Its count includes its share of the bonds, so a formally empty shell has one too.", "Energies are from the Fermi level, and states are counted down to −12 eV. A shell may have gaps between its marks, so its centre is a mean and needn't be a level. Weight in a distant band can pull a mark far out, and the centre too.", "Densities of states are of both spins, and are converged to about 5%, except beside narrow peaks and in dips. Those at the Fermi level are averaged over about 0.1 eV, so beside a steep edge they take in its tail.", "The rest of the states lies in shells that aren't named, such as most elements' outer s, or in no orbital, as between the atoms. Most metals' empty p shells aren't projected on, so their neighbours' counts and shares take in part of that weight.", "The remaining notes are on the crystal's structure and ground state.", "r²SCAN puts the magnetic metals Cr, Fe and Co too low in energy beside many of their compounds, so one that has been made can seem unstable, most of all where that element is among its competing phases.", "r²SCAN can give a metal moments that are too large, or that the real one lacks, and can choose the wrong order."], "caution": "The crystal's structure or ground state is in some doubt; see the notes after the results.", "structure": {"cell": {"a": 14.678, "b": 2.871, "c": 6.438, "beta": 105.36}, "sites": [["Fe", "4i", 0.0937, 0, 0.4561], ["Fe", "4i", 0.1834, 0, 0.903], ["Fe", "4i", 0.3586, 0, 0.8143], ["Fe", "4i", 0.4537, 0, 0.28], ["Co", "4i", 0.2726, 0, 0.3657], ["Rh", "2a", 0, 0, 0]], "relaxed_in": "r²SCAN", "starting_structure": "a calculated one from the Alexandria database"}, "values": {"filled_shells": {"Fe 3d": {"electrons_per_atom": 6.7, "centre_eV": -2.66, "lower_mark_eV": -4.8, "upper_mark_eV": -0.9}, "Co 3d": {"electrons_per_atom": 7.7, "centre_eV": -2.8, "lower_mark_eV": -4.8, "upper_mark_eV": -1.3}, "Rh 4d": {"electrons_per_atom": 8.4, "centre_eV": -3.15, "lower_mark_eV": -5.3, "upper_mark_eV": -1.1}}, "states_at_the_fermi_level_per_eV_per_atom": 0.34, "mean_states_per_eV_per_atom_in_ranges_from_the_fermi_level": {"−1.5 to 0 eV": 1.09, "−0.3 to 0 eV": 0.43, "0 to 0.3 eV": 0.35, "0 to 1.5 eV": 0.64}, "shares_at_the_fermi_level_percent": {"Fe 3d": 63, "Co 3d": 11, "Rh 4d": 5, "the rest": 21}, "states_at_the_fermi_level_per_eV_per_atom_of_its_element": {"Fe 3d": 0.3, "Co 3d": 0.2, "Rh 4d": 0.2}}, "ground_state": {"method": "r²SCAN", "program": "our DFT code", "energy_above_hull_meV_per_atom": 24, "magnetic_order": "ferromagnetic"}, "notes_on_the_results": {"notes": ["Within 1.5 eV of the Fermi level the density of states, per eV and atom and averaged over about 0.1 eV, is highest (1.77) at the lower end of that range. Within 1.5 eV of the Fermi level it is lowest (0.34) at +0.05 eV.", "The remaining notes are on the crystal's structure and ground state.", "The ground state leaves out spin–orbit coupling, which is strong on Rh, and can change or remove the moments, and with them the order and any gap."]}, "run_times": {"this_property": ["Our DFT code, r²SCAN single point with density of states (11 atoms, 1,014 k-points, 5,819-point k-mesh for the density of states, spin-polarised): 3.2 min on 16 vCPUs (AMD EPYC)."]}}